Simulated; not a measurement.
{"formula": "GaSnO2Cl", "space_group": "P2_1/m", "property": "spin–orbit splittings at the band edges", "method": {"name": "r²SCAN with spin–orbit coupling", "program": "our DFT code", "known_error": "In our tests on 11 semiconductors with no atom heavier than tellurium, r²SCAN's split-off energies were typically 5% under the measured ones (in Carrier and Wei, arXiv:cond-mat/0403409), while its gaps are usually too narrow, and its spin splittings have had only one test against measurement (Sakano et al., arXiv:1205.3005)."}, "notes": ["The bands, and so the gap, were made self-consistent with spin–orbit coupling, with no atom moved.", "The crystal has an inversion, which with time reversal keeps every level twofold, so no band's spins are split.", "Coordinates of k are in the reciprocal axes of the conventional cell.", "The remaining notes are on the crystal's structure and ground state.", "The gap in r²SCAN+rVV10 is typically 20 to 30% too narrow, by our tests."], "structure": {"cell": {"a": 7.18, "b": 3.819, "c": 7.329, "beta": 96.96}, "sites": [["Ga", "2e", 0.1412, 0.25, 0.0905], ["Sn", "2e", 0.6375, 0.25, 0.1774], ["O", "2e", 0.3702, 0.25, 0.9849], ["O", "2e", 0.8792, 0.25, 0.9983], ["Cl", "2e", 0.1901, 0.25, 0.3864]], "relaxed_in": "r²SCAN+rVV10", "starting_structure": "a calculated one from the Alexandria database"}, "values": {"r²SCAN_gap_without_the_coupling_eV": 3.34, "r²SCAN_gap_with_the_coupling_eV": 3.33, "valence_top_at": "zone-boundary point k = (0.5, 0, −0.5)", "conduction_bottom_at": "near k = (0.52, 0, −0.27)", "valence_spin_splitting_meV": 0, "valence_spin_splitting_coefficient_α_eV_Å": 0, "conduction_spin_splitting_meV": 0, "conduction_spin_splitting_coefficient_α_eV_Å": 0}, "ground_state": {"method": "r²SCAN+rVV10", "program": "our DFT code", "energy_above_hull_meV_per_atom": 91, "magnetic_order": "none"}, "repeats": [{"of": "a study of the band edges with spin–orbit coupling", "report": ["VASP calculated the crystal again in r²SCAN with spin–orbit coupling, self-consistently and with no atom moved. VASP's levels were taken at the k-points of our DFT code's edges. The bands without the coupling are our DFT code's.", "Band gap with the coupling: 3.33 eV, indirect, from the zone-boundary point k = (0.5, 0, −0.5) to a point near k = (0.52, 0, −0.27). At the valence edge's k-point the direct gap is only 35 meV wider. Here k is in the reciprocal axes of the conventional cell.", "Without the coupling, neither edge is a threefold level that lies clear of the other bands, so no split-off energy is given.", "The crystal has an inversion, which with time reversal keeps every level twofold, so no band's spins are split."]}], "notes_on_the_results": {"notes": ["Without the coupling, neither edge is a threefold level that lies clear of the other bands, so no split-off energy is given."]}, "run_times": {"this_property": ["Our DFT code, r²SCAN single point, 2 runs (10 atoms): 9 s (48 k-points) and 10 s (192 k-points) on 4 vCPUs.", "Our DFT code, r²SCAN single point with band energies (10 atoms, 48 k-points, bands at 117 k-points): 7 s on 16 vCPUs (Intel Xeon).", "Our DFT code, r²SCAN single point with band energies, 2 runs (10 atoms, 48 k-points): 18 s (bands at 52 k-points) and 22 s (bands at 27 k-points) on 4 vCPUs (Intel Xeon).", "Our DFT code, r²SCAN+SOC single point with band energies (10 atoms, 48 k-points, with a search for the band edges over many further k-points): 12 s on 16 vCPUs (Intel Xeon).", "Together these used 9.0 vCPU-minutes."]}}